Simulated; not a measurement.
{"step": "AlH(CH3)2I* + Cu* → Al(CH3)2I* + CuH*", "face": "θ-CuAl₂(001)", "about": "Part of a network of reactions for the thermal atomic layer deposition of CuAl2 on itself. The slab was cut from the crystal at rev-vdW-DF2's lattice (a = 6.044, c = 4.870 Å), and is 7.1 Å thick, with its lowest 55% of atoms held and Al outermost. In rev-vdW-DF2 it had the lowest surface energy of 29 endings of 9 low-index faces that aren't polar, each in its smallest cell, at chemical potentials midway between those of the film's equilibria with its two neighbouring solids. In rev-vdW-DF2's tests of this slab with Cl, CO and an adatom, a finer k-mesh than the energies' moved an energy of adsorption by up to 0.07 eV (5.8%), a wider cell (where the site was the same) by 0.02 eV (1.8%), and more held layers by 0.10 eV (8.0%), where the percentages are of those energies' mean size. The film is taken to be this form of the crystal, though it may grow in another, or be amorphous.", "method": "Plane-wave PAW DFT in our DFT code. rev-vdW-DF2 made the structures and vibrations, from starts that learned potentials proposed, and r²SCAN+rVV10, optB88-vdW and RPBE are single points on those structures. optB88-vdW is close kin to rev-vdW-DF2, so their agreement shows little, and RPBE has no dispersion, so it binds large fragments too weakly. A star marks what is adsorbed. Each fragment is alone in its cell on a clean face, where a film that grows is crowded and rough. Energies are electronic, with no zero-point energy unless they say so. The slab is Al64Cu24, with its lowest 48 atoms held, in a cell of 1.46 nm² by 25 Å, with a dipole correction. Its k-mesh is 3×3 for structures and 3×3 for energies, which are extrapolated from a Gaussian smearing of 0.2 eV. Each energy had a search for lower electronic states. rev-vdW-DF2's also tested for a magnet, and the other methods have spin only where it found one. Wavenumbers are with the slab held still, so by the reduced mass the stretch of a bond to one of its atoms is too low, by up to about half where that atom is much the lighter. Reactants and products are each at their lowest found, and apart, from runs that aren't among those timed here. Atoms count as bonded within 1.22 times the sum of their covalent radii plus 0.1 Å, and hollows of different stacking aren't told apart.", "search": "The learned potential PET-MAD began 18 scans and 40 guesses with the bonds half made, and refined the lowest, which it also tried at 24 other places. Another learned potential climbed from 32 copies of the lowest tops. DFT tried 3 of the lowest paths, and a lower one may exist. Moves between sites and conformers are taken to be faster than the step. One calculator jumped between all these structures, which is the likely cause of any warning on its trajectory's energy.", "known_errors": ["Against 15 barriers of small molecules on Ru, Rh, Ir and NiAl, derived from measurements (three are those of functionals that match molecular beams, one of them RPBE), the mean absolute error was 0.41 eV (46% of the mean size) in rev-vdW-DF2, 0.50 (55%) in r²SCAN+rVV10, 0.35 (39%) in optB88-vdW and 0.16 (18%) in RPBE. On average rev-vdW-DF2 put the 7 from the gas 0.56 eV (77%) too low, the 5 splittings on the surface 0.29 eV (31%) too low and the 3 recombinations 0.28 eV (22%) too high. In rev-vdW-DF2, 29 differences between them of over 0.2 eV (0.87 on average) were 58% off, and 86% had the right sign. So rev-vdW-DF2 missed our pass mark (0.2 eV and 25%, with differences under 50% off and 85% right in sign). RPBE met it. Trends between faces are barely tested. No measured case had a halogen, a precursor or a large ligand, or was on Mo or a silicide.", "In all 26 whole reactions that were checked against tabulated enthalpies (of metal halides, carbonyls and RuO₄), all four methods put the way from the gaseous precursor to the film too far uphill, by a mean 1.6 to 1.9 eV a molecule (47% to 57% of the mean size). Their spread doesn't show this error, and how it's shared among the steps is unknown.", "A random 162 steps were searched again on PET-MAD alone, about three times as hard and from another seed. In rev-vdW-DF2 its top was over 0.1 eV lower (about 14% of a typical barrier) in 24, and that much higher in 11. Only 10 of the lower ones were converged saddles that lead to the products, and those were at most 0.5 eV lower.", "As a test of the program alone, VASP made r²SCAN+rVV10 single points on the same structures for 1099 steps of smaller fragments without spin. Its barriers differed from our DFT code's by a mean 0.004 eV (0.6% of their mean size), and by at most 0.03."], "outcome": "On the lowest proposed path DFT couldn't converge this step's saddle, so the barrier is only an estimate, which may be too high or too low. The top is no stationary point: DFT relaxed it with its reacting coordinates held where PET-MAD's path was highest, and with springs on any other bond within the adsorbate that was about to part. Its distances from the slab were held too, as a first relaxation slid away from that point or was otherwise unsound. ", "reaction_energy_eV": {"rev-vdW-DF2": -0.07, "r²SCAN+rVV10": 0.01, "optB88-vdW": 0.03, "RPBE": -0.05, "range": "0.10 eV, of values near zero (0.10 eV without RPBE)", "signs": "too near zero to tell"}, "in_rev-vdW-DF2": {"apart": {"AlH(CH3)2I*": "H to 1 Al; I to 1 Al", "Cu*": "Cu to 4 Al and 2 Cu", "Al(CH3)2I*": "Al to 2 Al; I to 1 Al", "CuH*": "Cu to 4 Al and 1 Cu; H to 1 Al"}, "at_the_top": {"bonds_to_the_slab_Å": {"Al1–Cu(s)": [2.65], "Al1–Al(s)": [2.76, 2.86, 3.02, 3.07], "C6–Al(s)": [2.3], "H10–Al(s)": [1.71], "I11–Al(s)": [2.71], "Cu12–Al(s)": [2.38, 2.47, 2.53]}, "own_bonds_Å": {"Al1–C2": 2.09, "Al1–C6": 2.09, "Al1–H10": 1.91, "Al1–I11": 2.98, "Al1–Cu12": 2.46, "C2–Cu12": 2.17}, "bader_charge_e": -1.87, "bader_charges_e": {"Al1": 1.92, "C2": -0.66, "C6": -0.89, "I11": -0.73, "Cu12": -0.83}, "work_function_eV": {"clean": 4.06, "with_it": 3.93}, "d_band_centre_of_the_bonded_atoms_when_clean_eV": -3.8, "largest_move_of_a_slab_atom_Å": 0.31, "wavenumbers_cm-1": "53i 34 40 87 97 103 121 142 156 157 194 211 223 248 286 448 467 499 523 590 647 680 864 1201 1215 1349 1361 1390 1408 1448 2747 2879 2915 2931 3009 3047"}}, "doubts": ["Some of these results are doubtful; see the notes after them."], "notes_on_the_results": {"doubts": ["Cu* moves distant atoms of the slab by up to 0.63 Å, so its energy may include a change of the face itself."]}, "run_times": ["a search for a fragment's poses with the learned potential PET-MAD (99 atoms): 625 s on 16 vCPUs (AMD EPYC).", "a search for a step's saddles with the learned potential PET-MAD (100 atoms): 2,344 s on 16 vCPUs (AMD EPYC).", "rev-vdW-DF2 search for a saddle and its ends in our DFT code, with the learned potential PET-MAD choosing the steps, 2 runs (100 atoms): 2,200 to 3,837 s each on 16 vCPUs (AMD EPYC).", "rev-vdW-DF2 relaxation of a slab in our DFT code (88 atoms): 45 s on 16 vCPUs (AMD EPYC).", "rev-vdW-DF2 single point on a slab in our DFT code, with a search for lower electronic states, 3 runs (88 to 100 atoms): 29 to 596 s each on 16 vCPUs (AMD EPYC).", "r²SCAN+rVV10 single point on a slab in our DFT code, with a search for lower electronic states, 2 runs (88 to 100 atoms): 112 to 214 s each on 16 vCPUs (AMD EPYC).", "optB88-vdW single point on a slab in our DFT code, with a search for lower electronic states, 2 runs (88 to 100 atoms): 32 to 85 s each on 16 vCPUs (AMD EPYC).", "RPBE single point on a slab in our DFT code, with a search for lower electronic states, 2 runs (88 to 100 atoms): 34 to 60 s each on 16 vCPUs (AMD EPYC).", "searches for saddles and their ends with a learned potential, and not DFT (100 atoms): 20 s on one shared H100.", "rev-vdW-DF2 relaxation of a held top in our DFT code, with the learned potential PET-MAD choosing the steps, 2 runs (100 atoms): 131 to 269 s each on 16 vCPUs (AMD EPYC).", "rev-vdW-DF2 force constants of an adsorbate by finite differences in our DFT code, 2 runs (100 atoms): 1,241 to 1,503 s each on 16 vCPUs (AMD EPYC, Intel Xeon)."]}